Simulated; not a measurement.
{"formula": "C13H15NO3", "space_group": "Cc", "property": "effective masses", "method": {"name": "r²SCAN+rVV10 without spin–orbit coupling or phonons, as the bare bands' conductivity masses, averaged over each edge's carriers at 300 K", "program": "The DFT code and BoltzTraP2 26.3.1"}, "notes": ["A carrier's mass is the harmonic mean over directions.", "The distance to the next band is the least at one k-point, among the states within 0.1 eV of the edge.", "A density-of-states mass gives the effective density of states at 300 K, and can lie under the conductivity mass where a band isn't parabolic.", "Values are capped at 50 mₑ. A heavier mass is only rough, and the interpolation's noise can make it far too light.", "Coordinates of k are in the reciprocal axes of the conventional cell.", "The remaining notes are on the crystal's structure and ground state.", "In a crystal of molecules, the gap in r²SCAN+rVV10 was typically 35 to 45% narrower than by G₀W₀ in our tests."], "structure": {"cell": {"a": 12.489, "b": 12.255, "c": 7.328, "beta": 87.96}, "sites": [["C", "4a", 0, 0.0422, 0], ["C", "4a", 0.0328, 0.337, 0.0301], ["C", "4a", 0.0493, 0.2257, 0.0612], ["C", "4a", 0.087, 0.413, 0.1323], ["C", "4a", 0.1192, 0.1919, 0.1945], ["C", "4a", 0.1563, 0.3803, 0.2664], ["C", "4a", 0.1723, 0.2693, 0.2981], ["C", "4a", 0.1875, 0.2335, 0.6333], ["C", "4a", 0.2454, 0.2336, 0.4453], ["C", "4a", 0.2919, 0.1182, 0.8456], ["C", "4a", 0.3177, 0.3049, 0.8524], ["C", "4a", 0.3744, 0.1364, -0.012], ["C", "4a", 0.3907, 0.2599, -0.0059], ["H", "4a", 0.0801, 0.0097, 0.9684], ["H", "4a", 0.076, 0.4994, 0.1063], ["H", "4a", 0.1346, 0.1061, 0.2173], ["H", "4a", 0.1285, 0.168, 0.6453], ["H", "4a", 0.1477, 0.3117, 0.6589], ["H", "4a", 0.1999, 0.4408, 0.3422], ["H", "4a", 0.2758, 0.1514, 0.4178], ["H", "4a", 0.3133, 0.2895, 0.4513], ["H", "4a", 0.3443, 0.1004, 0.1162], ["H", "4a", 0.3694, 0.2967, 0.1261], ["H", "4a", 0.4471, 0.0925, 0.945], ["H", "4a", 0.4403, 0.4976, 0.4186], ["H", "4a", 0.4726, 0.2843, 0.9573], ["H", "4a", 0.4785, 0.4702, 0.644], ["H", "4a", 0.4787, 0.1382, 0.4252], ["O", "4a", -0.0049, 0.1556, 0.9548], ["O", "4a", 0.2553, 0.0318, 0.795], ["O", "4a", 0.3067, 0.3989, 0.805], ["N", "4a", 0.2627, 0.2184, 0.7774]], "relaxed_in": "r²SCAN+rVV10", "starting_structure": "a measured one from the Crystallography Open Database"}, "values": {"electron_mass_mₑ": 28, "electron_masses_by_direction_mₑ": {"at 17° from [101]": 21, "at 13° from [10−1]": 31, "along b": 34}, "electron_density_of_states_mass_mₑ": 15, "effective_density_of_conduction_states_at_300_K_per_cm3": 1.5e+21, "conduction_bottom_at": "near k = (0.6, 0, 0.15)", "distance_to_the_next_conduction_band_eV": 0.0, "hole_mass_mₑ": 34, "hole_masses_by_direction_mₑ": {"along c": 15, "along b": "over 50", "normal to the bc plane": "over 50"}, "hole_density_of_states_mass_mₑ": 14, "effective_density_of_valence_states_at_300_K_per_cm3": 1.3e+21, "valence_top_at": "zone-boundary point k = (1, 0, 0)", "distance_to_the_next_valence_band_eV": 0.0}, "ground_state": {"method": "r²SCAN+rVV10", "program": "dft", "energy_above_hull_meV_per_atom": 159, "magnetic_order": "none"}, "notes_on_the_results": {"notes": ["The conduction band comes within 0.02 eV of its bottom at the zone-boundary point k = (1, 0, 0) too.", "Holes, whose edge lies at the zone-boundary point k = (1, 0, 0): 14.9 mₑ along c, 57 along b and 220 normal to the bc plane, with a harmonic mean of 33.7. Their density-of-states mass, with all bands and valleys, is 14.0 mₑ. At the edge's own wavevector, the next band lies 0.04 eV lower. Among the states within 0.1 eV of the edge, that vertical distance falls to zero.", "The remaining notes are on the crystal's structure and ground state.", "Its volume ends 7% smaller than in the measured structure from which it began. The calculation leaves out thermal and zero-point expansion."], "on_the_method": {"known_error": "We have no test on crystals of molecules or on bands as narrow as its electrons' and holes', whose masses depend strongly on the functional, and whose real carriers often hop as small polarons."}}, "run_times": {"this_property": ["r²SCAN+rVV10 single point with band energies, 6 runs (64 atoms, 16 k-points): from 5 s (bands at 1 k-point) to 3.4 min (bands at 320 k-points) on 16 vCPUs, summing to 5.2 min.", "BoltzTraP2, band interpolation and Boltzmann transport (64 atoms, 6 bands, 212 irreducible k-points): 4 s on 4 vCPUs (AMD EPYC).", "Together these used 84 vCPU-minutes."]}}